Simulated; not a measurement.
{"material": "amorphous SiO₂/largely crystalline HfO₂ with an oxide layer of 75% Al and 25% Ti", "family": "dipole layers between amorphous silica and largely crystalline hafnia", "design": {"dopant": "Al", "codopant": "Ti", "share": 25}, "added_cations_1e14_per_cm2": {"Al": 5.44, "Ti": 1.81}, "method": "Learned potentials made this structure. NEP89 quenched the two films, and PET-MAD relaxed them, and then, with every mass set to 25 u, melted the middle of the stack at 5000 K, held it at 3200 K for 4.5 ps, cooled it to 1400 K in 9 ps and then to 100 K, and relaxed it. r²SCAN at 500 eV (PAW, Γ point, dipole correction) then relaxed it for up to 12 steps, towards 0.12 eV/Å. Atoms tagged 0 stayed where the potentials put them, and those tagged 2 moved as one body. The undoped stacks' and crystalline oxides' values were calculated beforehand in the DFT code, with the same PAW files. A threshold shift is the vacuum step of a blank, which is the same stack with a layer of HfO₂, less this stack's.", "check_against_measurements": "This method missed its check: for six elements, differences between mean shifts were 0.32 V off, where 0.25 was allowed and predicting no change gives 0.44. That supports a large change's direction, and not its size. The other quantities are unchecked. Measured with Al alone, in other stacks: +40 mV for each 10¹⁴/cm² (Suarez-Segovia et al., IEEE Electron Device Letters), and +0.12 V for 0.56 nm of its oxide (Zheng et al., IEEE Transactions on Electron Devices, 2022). Measured with Ti alone, in other stacks: about +0.25 V for 1 nm of its oxide (Maeng et al., Applied Physics Letters 96, 082905, 2010).", "limits": "There is no silicon channel, gate metal or fixed charge, and the layer was put at the interface by hand. The potentials have no explicit long-range electrostatics. PET-MAD's energies favour large dipoles more than r²SCAN's do, so it probably exaggerates differences between layers. The slab's free faces can set its gap. The melt's height is fixed by an assumed volume for each oxide, which the added thickness mostly repeats.", "note": "This is one small glass. Its step scatters from glass to glass by 0.6 to 1.2 V, depending on the layer, so only the mean of many is a prediction. A state's shares are as the DFT code divides it among the atoms, and another division would give other shares.", "zero_of_the_shifts": "The blank only adds HfO₂ to HfO₂, which should shift nothing, yet its vacuum step lies 0.26 ± 0.05 V from that of the stack with no layer, for an unknown cause. So the zero of these shifts is unsure by about that much, and those from the blank were mostly more negative than the measured ones.", "threshold_shift_of_all_cells_V": {"mean": 0.167, "standard_error": 0.069, "cells": 128, "mean_from_the_stack_with_no_layer": 0.431}, "r2SCAN": {"vacuum_step_hafnia_less_silica_eV": -1.327, "slab_gap_eV": 3.776, "highest_filled_state_shares": {"O": 0.96, "Si": 0.0, "Hf": 0.04, "Al": 0.0, "Ti": 0.0}, "lowest_empty_state_shares": {"O": 0.22, "Si": 0.03, "Hf": 0.02, "Al": 0.0, "Ti": 0.74}, "threshold_shift_V": -0.262, "largest_force_left_eV_per_angstrom": 0.087, "dopants": {"Al": {"effective_coordination_number": 3.98, "oxygen_bond_angstrom": 1.783, "share_of_its_oxygens_on_Si": 0.5, "share_of_its_oxygens_on_Hf": 0.33}, "Ti": {"effective_coordination_number": 4.13, "oxygen_bond_angstrom": 1.854, "share_of_its_oxygens_on_Si": 0.44, "share_of_its_oxygens_on_Hf": 0.44}}, "Si_O_Si_bridges": 39, "oxygens_on_one_Si": 18, "O_O_bonds": 0}, "structure_from_the_learned_potentials": {"cell_angstrom": [10.5, 10.5, 29.0], "elements": "O Si O O Si O O O O O O O Si Si O O Si Si O O Si O O O O O O Si Si O Si Si O Si Si Si O Si O O O Si Si O O O O O Si Si O O Si Si O O O O O O Si O O O O Si O O O O Si O O O O Hf O O Hf O O O O O O O Hf O O O O O O Hf O O O O Hf O O O Hf Hf O O Hf Hf O O O O O O O O Hf O Hf O Hf Hf O Hf O Hf O Hf O Hf Hf O Hf O O Hf O Hf Hf O O Hf O Hf O O O O O O O O Al Al Al O Al Ti O O O Ti Al O Al", "tags": "111010100010011100000100100111111011000101011111000100100001010010110010122222112211112221212122112212111122211111121222122221212111212122211211111111111111111111111", "positions_angstrom": [[2.126, 7.501, 10.325], [3.09, 9.538, 12.517], [0.641, 2.072, 11.302], [10.174, 3.996, 5.499], [2.855, 1.687, 16.359], [6.128, 1.006, 5.976], [3.826, 3.063, 10.654], [4.032, 7.667, 8.6], [0.287, 7.834, 7.814], [8.171, 8.088, 8.164], [5.991, 1.897, 10.573], [9.475, 1.37, 5.89], [5.433, 10.312, 6.871], [3.328, 4.354, 9.82], [9.718, 8.802, 10.147], [7.682, 0.917, 14.119], [9.619, 8.668, 8.564], [2.504, 10.096, 7.132], [2.319, 4.42, 5.877], [2.261, 8.677, 6.33], [0.765, 8.012, 6.27], [6.994, 7.103, 10.22], [1.303, 0.606, 6.759], [10.314, 9.224, 5.659], [9.656, 0.071, 12.286], [5.412, 8.695, 6.553], [7.575, 3.194, 5.8], [9.113, 8.318, 15.426], [5.165, 2.87, 11.572], [4.248, 5.636, 10.235], [7.067, 7.535, 11.757], [0.589, 3.691, 11.165], [9.915, 4.08, 10.14], [4.936, 7.294, 7.296], [4.692, 5.795, 11.804], [1.958, 7.005, 11.874], [6.409, 2.52, 8.103], [6.594, 1.3, 9.164], [6.242, 6.45, 7.743], [1.821, 4.466, 10.426], [8.523, 5.543, 8.722], [0.584, 0.99, 12.523], [10.264, 0.127, 6.543], [8.01, 0.78, 9.778], [0.455, 6.542, 12.154], [2.152, 8.264, 12.852], [8.19, 6.666, 12.53], [5.574, 7.099, 12.264], [9.132, 2.937, 6.207], [0.816, 5.0, 6.131], [6.099, 10.469, 8.354], [3.778, 9.308, 11.011], [6.217, 2.586, 6.478], [9.75, 4.507, 8.596], [2.332, 7.669, 15.897], [9.269, 3.171, 7.811], [0.504, 5.069, 7.729], [4.152, 6.164, 6.419], [0.719, 6.55, 5.566], [5.076, 2.297, 13.052], [3.755, 4.588, 6.65], [3.168, 5.986, 12.464], [2.544, 9.824, 8.724], [3.454, 4.271, 8.214], [1.996, 0.233, 12.414], [7.463, 6.754, 8.736], [4.477, 4.876, 14.748], [0.259, 4.165, 12.699], [3.888, 0.28, 6.73], [4.923, 3.544, 6.151], [3.147, 8.59, 9.646], [9.679, 10.195, 8.006], [3.173, 5.481, 17.393], [2.804, 2.422, 21.481], [0.078, 2.413, 21.676], [4.208, 7.663, 21.972], [2.836, 0.665, 23.432], [8.088, 0.665, 23.433], [5.333, 0.572, 18.29], [0.446, 1.694, 13.971], [0.072, 5.91, 21.681], [8.082, 4.164, 23.447], [3.886, 4.175, 19.866], [0.073, 6.034, 17.784], [2.451, 0.136, 16.086], [1.409, 2.262, 16.837], [9.455, 4.16, 21.972], [2.832, 4.162, 23.442], [0.397, 0.658, 23.491], [1.448, 4.067, 18.99], [2.795, 5.908, 21.484], [1.103, 4.509, 15.406], [8.045, 5.908, 21.486], [8.357, 2.409, 19.365], [8.055, 2.424, 21.486], [0.079, 9.408, 21.673], [4.098, 0.65, 19.911], [1.735, 7.778, 18.897], [1.546, 2.413, 23.064], [8.085, 7.661, 23.437], [5.082, 7.738, 16.538], [5.643, 7.668, 23.501], [2.874, 5.63, 15.51], [10.301, 0.801, 16.522], [7.914, 8.746, 14.498], [6.619, 2.023, 18.594], [4.208, 4.164, 21.971], [6.797, 2.416, 23.068], [5.324, 9.413, 21.68], [8.314, 0.407, 16.879], [9.228, 7.748, 19.692], [0.141, 9.738, 17.996], [4.187, 7.362, 19.681], [3.892, 9.473, 17.992], [9.072, 4.291, 19.791], [0.393, 7.661, 23.496], [2.775, 5.784, 19.3], [5.648, 0.664, 23.494], [9.46, 7.659, 21.969], [5.641, 4.164, 23.5], [2.477, 9.644, 19.436], [4.214, 0.666, 21.968], [2.833, 7.661, 23.439], [6.792, 5.913, 23.072], [5.329, 2.417, 21.679], [0.168, 3.971, 17.329], [5.321, 5.916, 21.685], [8.644, 9.438, 18.766], [2.802, 9.412, 21.483], [8.603, 6.005, 18.793], [0.691, 7.876, 17.178], [8.996, 0.568, 19.86], [1.545, 9.408, 23.064], [10.314, 9.444, 15.504], [8.054, 9.411, 21.484], [2.651, 2.488, 19.4], [0.391, 4.16, 23.498], [9.465, 0.66, 21.966], [6.795, 9.413, 23.066], [1.557, 0.839, 19.498], [6.556, 9.382, 18.651], [1.541, 5.908, 23.068], [3.754, 1.906, 17.738], [3.947, 9.245, 15.762], [9.893, 6.999, 14.83], [6.736, 6.575, 18.574], [5.603, 4.452, 11.975], [7.507, 9.162, 11.854], [4.083, 9.607, 13.796], [3.561, 2.466, 15.211], [5.491, 0.235, 16.236], [6.585, 2.858, 15.546], [10.497, 3.4, 14.319], [5.006, 3.188, 14.567], [8.753, 10.096, 10.751], [9.889, 2.249, 18.14], [7.02, 1.019, 15.683], [9.639, 5.967, 13.296], [8.535, 4.583, 17.2], [8.894, 7.972, 17.037], [9.581, 2.706, 15.767], [5.446, 7.812, 18.299], [8.162, 10.021, 13.338], [8.908, 4.489, 14.274], [8.106, 3.771, 15.688]]}, "structure_after_r2SCAN": {"cell_angstrom": [10.5, 10.5, 29.0], "elements": "O Si O O Si O O O O O O O Si Si O O Si Si O O Si O O O O O O Si Si O Si Si O Si Si Si O Si O O O Si Si O O O O O Si Si O O Si Si O O O O O O Si O O O O Si O O O O Si O O O O Hf O O Hf O O O O O O O Hf O O O O O O Hf O O O O Hf O O O Hf Hf O O Hf Hf O O O O O O O O Hf O Hf O Hf Hf O Hf O Hf O Hf O Hf Hf O Hf O O Hf O Hf Hf O O Hf O Hf O O O O O O O O Al Al Al O Al Ti O O O Ti Al O Al", "tags": "111010100010011100000100100111111011000101011111000100100001010010110010122222112211112221212122112212111122211111121222122221212111212122211211111111111111111111111", "positions_angstrom": [[2.119, 7.485, 10.297], [3.088, 9.54, 12.435], [0.612, 2.034, 11.227], [10.174, 3.996, 5.499], [2.817, 1.632, 16.152], [6.128, 1.006, 5.976], [3.829, 3.047, 10.624], [4.032, 7.667, 8.6], [0.287, 7.834, 7.814], [8.171, 8.088, 8.164], [5.992, 1.886, 10.556], [9.475, 1.37, 5.89], [5.433, 10.312, 6.871], [3.326, 4.347, 9.813], [9.723, 8.788, 10.142], [7.703, 0.894, 14.012], [9.619, 8.668, 8.564], [2.504, 10.096, 7.132], [2.319, 4.42, 5.877], [2.261, 8.677, 6.33], [0.765, 8.012, 6.27], [6.919, 7.094, 10.192], [1.303, 0.606, 6.759], [10.314, 9.224, 5.659], [9.654, 0.033, 12.223], [5.412, 8.695, 6.553], [7.575, 3.194, 5.8], [9.064, 8.268, 15.275], [5.162, 2.854, 11.541], [4.206, 5.637, 10.271], [7.033, 7.529, 11.723], [0.585, 3.65, 11.112], [9.893, 4.076, 10.136], [4.936, 7.294, 7.296], [4.671, 5.776, 11.832], [1.941, 7.009, 11.845], [6.409, 2.52, 8.103], [6.594, 1.3, 9.164], [6.242, 6.45, 7.743], [1.812, 4.429, 10.392], [8.523, 5.543, 8.722], [0.572, 0.948, 12.443], [10.264, 0.127, 6.543], [8.023, 0.797, 9.756], [0.45, 6.512, 12.102], [2.128, 8.285, 12.794], [8.177, 6.646, 12.445], [5.555, 7.085, 12.276], [9.132, 2.937, 6.207], [0.816, 5.0, 6.131], [6.099, 10.469, 8.354], [3.796, 9.284, 10.96], [6.217, 2.586, 6.478], [9.75, 4.507, 8.596], [2.319, 7.582, 15.694], [9.269, 3.171, 7.811], [0.504, 5.069, 7.729], [4.152, 6.164, 6.419], [0.719, 6.55, 5.566], [5.07, 2.231, 12.992], [3.755, 4.588, 6.65], [3.135, 5.99, 12.503], [2.544, 9.824, 8.724], [3.454, 4.271, 8.214], [1.996, 0.228, 12.316], [7.463, 6.754, 8.736], [4.521, 4.847, 14.601], [0.268, 4.127, 12.635], [3.888, 0.28, 6.73], [4.923, 3.544, 6.151], [3.137, 8.576, 9.62], [9.679, 10.195, 8.006], [3.125, 5.396, 17.149], [2.811, 2.337, 21.224], [0.085, 2.329, 21.418], [4.215, 7.578, 21.714], [2.843, 0.58, 23.175], [8.095, 0.581, 23.175], [5.317, 0.474, 18.08], [0.434, 1.637, 13.898], [0.079, 5.825, 21.423], [8.089, 4.08, 23.19], [3.894, 4.086, 19.608], [0.013, 5.966, 17.607], [2.416, 0.083, 15.87], [1.39, 2.205, 16.687], [9.462, 4.076, 21.714], [2.839, 4.077, 23.184], [0.404, 0.574, 23.234], [1.436, 4.02, 18.812], [2.802, 5.823, 21.227], [1.052, 4.454, 15.268], [8.052, 5.823, 21.228], [8.325, 2.322, 19.122], [8.062, 2.339, 21.228], [0.086, 9.324, 21.415], [4.062, 0.558, 19.669], [1.741, 7.673, 18.659], [1.553, 2.328, 22.806], [8.092, 7.576, 23.179], [5.089, 7.664, 16.325], [5.65, 7.583, 23.244], [2.852, 5.542, 15.266], [10.306, 0.742, 16.349], [7.839, 8.684, 14.376], [6.577, 1.934, 18.377], [4.215, 4.08, 21.714], [6.804, 2.331, 22.811], [5.331, 9.328, 21.422], [8.31, 0.34, 16.741], [9.239, 7.669, 19.487], [0.172, 9.644, 17.799], [4.195, 7.273, 19.452], [3.854, 9.388, 17.767], [9.102, 4.179, 19.562], [0.4, 7.577, 23.239], [2.775, 5.701, 19.062], [5.655, 0.58, 23.236], [9.467, 7.574, 21.711], [5.648, 4.08, 23.243], [2.417, 9.58, 19.196], [4.221, 0.582, 21.71], [2.84, 7.576, 23.181], [6.799, 5.829, 22.814], [5.336, 2.332, 21.421], [0.129, 3.916, 17.184], [5.328, 5.831, 21.428], [8.617, 9.36, 18.577], [2.809, 9.327, 21.226], [8.579, 5.918, 18.652], [0.67, 7.77, 16.969], [8.979, 0.501, 19.628], [1.552, 9.324, 22.806], [10.249, 9.406, 15.291], [8.061, 9.327, 21.227], [2.636, 2.419, 19.154], [0.398, 4.075, 23.24], [9.472, 0.576, 21.709], [6.802, 9.328, 22.808], [1.53, 0.786, 19.3], [6.535, 9.298, 18.452], [1.548, 5.824, 22.81], [3.745, 1.81, 17.509], [3.91, 9.146, 15.603], [9.863, 6.941, 14.725], [6.722, 6.493, 18.374], [5.59, 4.432, 11.959], [7.486, 9.151, 11.784], [4.116, 9.608, 13.669], [3.474, 2.497, 15.031], [5.484, 0.153, 16.046], [6.549, 2.79, 15.437], [10.46, 3.343, 14.212], [4.994, 3.145, 14.478], [8.74, 10.084, 10.701], [9.891, 2.165, 17.96], [7.011, 0.961, 15.561], [9.612, 5.907, 13.197], [8.478, 4.504, 17.061], [8.86, 7.937, 16.876], [9.532, 2.657, 15.626], [5.448, 7.727, 18.087], [8.168, 9.983, 13.263], [8.853, 4.43, 14.129], [8.058, 3.716, 15.543]]}, "run_times": ["melt and quench of 2 cells with the learned potential PET-MAD, 64 runs (165 atoms): 2,324 to 6,083 s each on 4 vCPUs (AMD EPYC, Intel Xeon).", "r²SCAN relaxation, 128 runs (165 atoms): 109 to 715 s each on 16 vCPUs (AMD EPYC, Intel Xeon).", "HSE06 single point, 4 runs (165 atoms): 461 to 932 s each on 16 vCPUs (AMD EPYC, Intel Xeon)."]}